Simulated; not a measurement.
{"formula": "CuAuIn2S4", "space_group": "Fmm2", "property": "point defect", "of": {"defect": "Au vacancy"}, "method": {"name": "HSE06 supercell at one k-point, with the atoms held where r²SCAN left them after a search in PBEsol, and corrected for its size", "program": "VASP 6.6.1, with our DFT code for the band gap and the permittivities, our DFT code for the step to the valence-band top, and pydefect 0.10.1 for the correction", "known_error": "This sort of defect wasn't checked systematically, but donors' levels deeper than 0.1 eV were 0.3 eV from measured ones on average, and anion vacancies' 0.5 eV. Any check of this hybrid's levels against measurement, here or in the notes, used r²SCAN's step from the supercell's highest filled level to the valence-band top. None was repeated with the hybrid's own step, which is used here. That step is calculated in our DFT code, and is taken to be the same in VASP."}, "notes": ["Charges from +1 to −1 were calculated, in a supercell of 48 atoms whose images lie 10.6 Å apart. There, at one mean-value k-point, away from Γ, VASP relaxed eight defect structures with PBEsol, and then, with r²SCAN, the best at each charge that the defect held. A relaxation stops, often at its first step in the second functional, once it is predicted to gain under 4 meV more in the first or 8 meV in the second, and that gain is counted. One that runs out of steps may have up to 50 meV left. The size correction (after Kumagai and Oba) uses a static permittivity of 10.2 to 12.8 by axis.", "Only the nearest neighbours are listed, so longer bonds may be left out.", "The remaining notes are on the crystal's structure and ground state.", "r²SCAN puts Cu's and Ag's filled d levels too high, so such a compound's gap is typically 0.6 to 1.1 eV too narrow, and can close."], "caution": "Some of these results are doubtful; see the notes after them.", "values": {"host_band_gap_eV": 1.75, "stable_charges": [1, 0, -1], "transition_levels": [{"charges": "+1/0", "above_valence_band_eV": 0.05, "below_conduction_band_eV": 1.7}, {"charges": "0/-1", "above_valence_band_eV": 0.16, "below_conduction_band_eV": 1.59, "kind": "shallow acceptor"}]}, "structure": {"cell": {"a": 7.994, "b": 7.987, "c": 11.441}, "sites": [["Cu", "4a", 0, 0, 0], ["Au", "4a", 0, 0, 0.4008], ["In", "8b", 0.25, 0.25, 0.2263], ["S", "8c", 0, 0.2469, 0.0972], ["S", "8d", 0.2151, 0, 0.8612]], "relaxed_in": "r²SCAN", "starting_structure": "a calculated one from the Alexandria database"}, "ground_state": {"method": "r²SCAN", "program": "our DFT code", "energy_above_hull_meV_per_atom": 51, "magnetic_order": "none"}, "notes_on_the_results": {"notes": ["VASP then ran HSE06 on three of the defect's structures and on the perfect cell, with the atoms held. Those are the states that were stable in r²SCAN or might become so, and the hybrid hasn't tested any other charge. The valence-band top is the perfect cell's highest level, moved by HSE06's own step from its k-point to the true top, and the gap of 1.8 eV is HSE06's by our DFT code. These values leave out spin–orbit coupling, which hardly changes the ground state's gap. The step from the perfect cell's highest filled level to the valence-band top is 0.11 eV, by two HSE06 runs in our DFT code on r²SCAN's structures: the perfect supercell at its one k-point, and the crystal's own cell on a k-mesh. Having only one k-point shifts that level, usually downwards through the exact exchange, and counting the step from it cancels that error.", "As the Fermi level rises through the gap, the defect's charge goes from +1 to 0, then −1. (+1/0) lies 0.05 eV above the valence-band top and 1.70 eV below the conduction-band bottom. (0/−1) is shallow: no deeper state of its hole was found, and a hydrogen-like model with a calculated band mass of 1.6 free-electron masses binds it by roughly 0.16 eV.", "Counting from the valence-band top, the study from r²SCAN's energies, in the same gap, has (0/−1) shallow, about 0.16 eV from the valence-band top by a hydrogen-like model.", "At a charge of −1, its 2 nearest S (at first 2.32 Å away) move about 0.25 Å inwards. At a charge of +1, one S atom nearby moves 1.2 Å towards the site, and then has 1 S at 2.10 Å, while one other S atom moves 1.2 Å towards the site.", "In HSE06 some of the charge is in a band at a charge of 0, so that state is left out.", "At a charge of +1 at least one starting structure didn't settle, or rearranged the whole cell, and is left out.", "These further numbers aren't settled. A state at a charge of 0 isn't counted, since some of the charge is in a band. If it is counted, then by HSE06's own states, at +1, 0 and −1, (0/−1) lies 0.25 eV above the valence-band top. The energy of so spread a hole depends on the cell. At its one k-point, the perfect crystal's highest filled level lies 0.11 eV below the valence-band top, and the hole gains up to 0.12 eV by exchange with itself.", "A shallow level's depth isn't the hybrid's own, since the model takes its mass and permittivity from the study in r²SCAN. The level (+1/0) lies so near the valence-band top that the charge +1 may not be stable."]}, "run_times": {"this_property": ["Our DFT code, r²SCAN single point (8 atoms, 4×4×4 k-mesh): 11 s on 4 vCPUs (Intel Xeon).", "Our DFT code, HSE06 single point with band energies (8 atoms, 75 k-points, bands at 1 k-point): 56 s on 16 vCPUs (Intel Xeon).", "Our DFT code, r²SCAN single point with band energies (8 atoms, 5×5×5 k-mesh, bands at 4 k-points): 10 s on 4 vCPUs (Intel Xeon).", "Our DFT code, r²SCAN DFPT Γ-point phonons, permittivity and Born charges with their ground state (8 atoms, 128 k-points, 432-point k-mesh for the density and further k-points of its own for the field's response): 2.1 min on 16 vCPUs (Intel Xeon).", "pydefect, finite-size charge corrections, 9 runs: 2 to 3 s each on 4 vCPUs (AMD EPYC), summing to 20 s.", "Our DFT code, HSE06 single point of the perfect supercell for the step to the valence-band top (48 atoms, 1 k-point): 14 s on 16 vCPUs (Intel Xeon).", "Our DFT code, HSE06 single point with band edges for the step to the valence-band top (8 atoms, 125 k-points): 16 s on 16 vCPUs (Intel Xeon).", "Its runs, timed or not, include those on the perfect crystal, and the semilocal search for the defect's structures."]}}